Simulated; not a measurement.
{"formula": "Ba2MnTaO6", "space_group": "C2/c", "property": "orbital make-up of the electronic states", "method": {"name": "r²SCAN+U (U = 1.7 eV on Mn), with Löwdin's projections of the states", "program": "our DFT code", "known_error": "In our tests on eleven compounds of Cr to Ni, VASP's U, which acts on other orbitals than our DFT code's, gave the d states 1 to 9 points more of the valence edge, in one made the lowest empty state another band's, and moved the d states' centre up by up to 0.4 eV and the anion's p down by up to 0.6 in the five where those were compared, while another choice of orbitals often changes a share by 10 to 60% of itself."}, "notes": ["Our DFT code projects the states on free atoms' orbitals, made orthogonal by Löwdin's method, and our own script averages over energy, so counts and shares are approximate.", "A shell's centre is the mean energy of the middle 80% of its filled states, over all its element's atoms, and its marks are the means around their 10% and 90% points. Its count includes its share of the bonds, so a formally empty shell has one too.", "What a shell has below the lowest energy that is counted, as in the 2s bands of N, O and F, is left out, so its count can be short.", "Energies are from the valence-band top, and states are counted down to −12 eV, or −17 for Ba 5p. A shell may have gaps between its marks, so its centre is a mean and needn't be a level. Weight in a distant band can pull a mark far out, and the centre too.", "The U lowers the filled states of the shell that it acts on and raises the empty ones, so these figures depend on its size.", "The shares of the highest filled and the lowest empty state are means over any states that are degenerate with them. Those within 0.3 eV can differ, since a flatter band nearby can outweigh that state.", "The rest of the states lies in shells that aren't named, such as most elements' outer s, or in no orbital, as between the atoms. Most metals' empty p shells aren't projected on, so their neighbours' counts and shares take in part of that weight.", "The empty d shell of Ba is projected on for the shares, and not for the counts.", "The d shell of Ba is wide enough to take in part of the neighbours' states, so its weight in the filled states can be too high.", "These states are calculated without spin–orbit coupling, which would split Ba 5p and Ta 5d.", "The remaining notes are on the crystal's structure and ground state.", "In our tests on oxides, the gap in r²SCAN with a U missed measured ones by 0.5 eV on average, and was about as often too wide as too narrow.", "r²SCAN+U can choose the wrong magnetic order, or give one to a crystal that really has none."], "caution": "The crystal's structure or ground state is in some doubt; see the notes after the results.", "values": {"filled_shells": {"Ba 5p": {"electrons_per_atom": 5.9, "centre_eV": -11.02, "lower_mark_eV": -11.4, "upper_mark_eV": -9.4}, "Mn 3d": {"electrons_per_atom": 4.9, "centre_eV": -3.77, "lower_mark_eV": -5.4, "upper_mark_eV": -1.0}, "Ta 5d": {"electrons_per_atom": 2.5, "centre_eV": -4.2, "lower_mark_eV": -6.3, "upper_mark_eV": -2.9}, "O 2p": {"electrons_per_atom": 5.1, "centre_eV": -2.82, "lower_mark_eV": -5.2, "upper_mark_eV": -1.2}}, "shares_within_0.3_eV_of_the_valence_band_top_percent": {"O 2p": 55, "Mn 3d": 37, "Ta 5d": 2, "the rest": 6}, "shares_within_0.3_eV_of_the_conduction_band_bottom_percent": {"Mn 3d": 55, "O 2p": 32, "Ta 5d": 4, "the rest": 9}, "shares_of_the_highest_filled_state_percent": {"O 2p": 57, "Mn 3d": 36, "Ta 5d": 1, "the rest": 6}, "shares_of_the_lowest_empty_state_percent": {"Mn 3d": 58, "O 2p": 26, "Ta 5d": 5, "the rest": 11}}, "structure": {"cell": {"a": 9.826, "b": 5.825, "c": 9.851, "beta": 107.7}, "sites": [["Ba", "8f", 0.1249, 0.2402, 0.6254], ["Mn", "4c", 0.25, 0.25, 0], ["Ta", "4e", 0, 0.2641, 0.25], ["O", "8f", 0.1187, 0.0352, 0.3702], ["O", "8f", 0.1259, 0.4798, 0.8723], ["O", "8f", 0.1262, 0.2676, 0.1236]], "relaxed_in": "r²SCAN+U (U = 1.7 eV on Mn)", "starting_structure": "a calculated one from the Alexandria database"}, "ground_state": {"method": "r²SCAN+U", "program": "our DFT code", "energy_above_hull_meV_per_atom": 4, "magnetic_order": "antiferromagnetic"}, "notes_on_the_results": {"notes": ["The highest energy at which Ba 5p holds most of the states is −10.69 eV, and the next band begins 4.50 eV above that.", "The remaining notes are on the crystal's structure and ground state.", "The electrons with a U may settle in several states, and this is the lowest that a search found in this cell."]}, "run_times": {"this_property": ["Our DFT code, r²SCAN+U single point with density of states, 2 runs (40 atoms, 45 k-points, 360-point k-mesh for the density of states, spin-polarised): 5.0 to 5.2 min each on 16 vCPUs (AMD EPYC).", "Of these, the runs added for the analysis of the shells (methods run: r²SCAN+U) used 83 vCPU-minutes.", "Of these, the runs added for the analysis of the band edges (methods run: r²SCAN+U) used 79 vCPU-minutes.", "A calculation may also rest on runs that weren't added for it."]}}